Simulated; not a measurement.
{"formula": "TiMo2NiP4", "space_group": "P-3m1", "property": "optical response and colour of a metal", "method": {"name": "r²SCAN", "program": "dft", "known_error": "In our tests on 21 metals, its reflectance near 633 nm missed the measured one by 4 percentage points in the median, but by 19 to 28 in copper, TiN and AuAl₂, and in an earlier test by 38 in VN."}, "notes": ["The spectrum is that of independent particles, without local fields or spin–orbit coupling. The free electrons' damping isn't calculated, but taken as 0.1 eV. The transitions between bands are smeared by 0.1 eV, and their lifetimes, which would smooth peaks and dips, are left out.", "A reflectance is a flat surface's at normal incidence, and the colour is that of its mirror reflection in daylight. They and ε are means over polarisations. The film is free-standing and has that mean ε, and the sunlight is AM1.5G. The sphere is far smaller than the wavelength, and a value for a range is a mean over photon energy. The dip is the lowest clear local minimum from 390 to 750 nm, and its place is only rough.", "The lowest plasmon is taken as the first energy at which ε₁ rises through zero with an ε₂ under 2, or under 5 if that zero is sharp. The strongest peak of energy loss can lie far higher. Over 8 eV ε₁ often grazes zero, so the plasmon can be many eV wide, and another zero could have counted. Its energy hasn't been tested against measurement."], "values": {"unscreened_plasma_energy_of_free_electrons_eV": 2.63, "polarisation_of_plasmon_and_onset": "none, as they are those of the mean ε", "lowest_plasmon_eV": 21.5, "interband_onset_eV": null, "reflectance_percent": {"450 nm": 51, "550 nm": 49, "633 nm": 46, "650 nm": 46}, "permittivity_at_633_nm": {"ε1": 9.9, "ε2": 17}, "dip_in_reflectance": {"wavelength_nm": 630, "reflectance_percent": 46}, "interband_ε2": {"0.5 eV": 51, "0.75 eV": 40, "1 eV": 30, "1.25 eV": 26, "1.5 eV": 23, "2 eV": 17, "3 eV": 16, "5 eV": 12}, "colour_CIELAB": {"L*": 76, "a*": -2, "b*": -2, "C*": 3}, "sunlight_absorbed_by_an_opaque_piece_percent": 47, "daylight_through_a_10_nm_film_percent": 21, "width_of_hyperbolic_range_eV": 0.0, "absorption_of_a_small_sphere_in_water_um2_per_um3": {"400 to 700 nm": 12, "700 to 1350 nm": 5.0}, "mean_interband_ε2_from_800_to_2500_nm": 33}, "structure": {"cell": {"a": 3.293, "c": 12.023}, "sites": [["Ti", "1a", 0, 0, 0], ["Mo", "2c", 0, 0, 0.2668], ["Ni", "1b", 0, 0, 0.5], ["P", "2d", "1/3", "2/3", 0.1346], ["P", "2d", "1/3", "2/3", 0.3943]], "relaxed_in": "r²SCAN", "starting_structure": "a calculated one from the Open Quantum Materials Database"}, "ground_state": {"method": "r²SCAN", "program": "dft", "energy_above_hull_meV_per_atom": 21, "magnetic_order": "none"}, "notes_on_the_results": {"notes": ["The mean ε₁ first rises through zero at 0.46 eV, but with an ε₂ of 61 that is too damped to count as a plasmon. The lowest zero that is sharp, or has little loss, is the plasmon at 21.50 eV.", "Up to 8 eV, the mean ε₂ of the transitions between bands has local peaks of 22 at 2.4 eV and 13 at 6.0 eV. It is already over 1 at 0.3 eV, the lowest energy that is looked at, so no onset is given. A clear window, in which it stays under 1 just above the plasmon, is looked for only where the plasmon lies under 5 eV.", "At 633 nm, depending on the polarisation, it reflects 43% across c and 51% along c, a contrast of 8 points.", "The absorption of a small sphere of it in water has no strong, clear peak between 0.5 and 5 eV, but rises to 36 μm² per μm³ by 5 eV. The sphere's plasmon needs ε₁ near −3.5 and a small ε₂.", "From 5.85 eV to 6.31 eV, ε₁ is negative for one polarisation and positive for another, and that is the widest of several such stretches. But to count as hyperbolic it has to be larger in size than ε₂ in both, and no such range is 0.05 eV wide. Within that stretch it comes nearest at 6.04 eV, where ε is 2.4 + 14i across c and −2.1 + 13i along c."]}, "run_times": {"this_property": ["r²SCAN single point with independent-particle optics (8 atoms, 676 k-points, 96 bands, k·p interpolation between the k-points): 58 s on 4 vCPUs (AMD EPYC)."]}}